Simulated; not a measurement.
{"formula": "Ca8Ir2Pd", "space_group": "Cm", "property": "Bader charges", "method": {"name": "r²SCAN, with Bader's analysis of the density", "program": "our DFT code", "known_error": "In our tests on over 100 crystals, our DFT code's and VASP's mean charges of an element differed by 0.01 e in the median, and by about 0.3 e at most, in perchlorates, where our DFT code's match a calculation with all the electrons."}, "notes": ["Sites are numbered by element in the order of the structure's list, and are given only where an element's atoms differ by 0.05 e or more.", "A Bader charge is not an oxidation state: in a salt it's usually smaller, and in an alloy it also counts how the atoms share the space.", "Our own script averages the atoms' charges, and gives any maximum of the density on a bond between two like atoms of a non-metal or metalloid to those atoms.", "Electrons between the atoms, as in an electride, count as an atom's unless the density has a maximum there.", "The values leave out spin–orbit coupling."], "values": {"mean_charges_e": {"Ca": 1.15, "Ir": -3.38, "Pd": -2.43}, "charges_of_unlike_sites_e": {"Ca1": 1.17, "Ca2": 1.17, "Ca3": 1.21, "Ca4": 1.1, "Ca5": 1.12}, "mean_basin_volumes_Å3": {"Ca": 18.7, "Ir": 58.5, "Pd": 53.1}}, "structure": {"cell": {"a": 8.784, "b": 12.81, "c": 5.923, "beta": 106.28}, "sites": [["Ca", "2a", 0, 0, 0], ["Ca", "2a", 0.2621, 0, 0.5939], ["Ca", "4b", 0.1255, 0.2734, 0.7908], ["Ca", "4b", 0.3303, 0.365, 0.3739], ["Ca", "4b", 0.4293, 0.1359, 0.1908], ["Ir", "4b", 0.1336, 0.1848, 0.2972], ["Pd", "2a", 0.6261, 0, 0.9536]], "relaxed_in": "r²SCAN", "starting_structure": "a calculated one from the Alexandria database"}, "ground_state": {"method": "r²SCAN", "program": "our DFT code", "energy_above_hull_meV_per_atom": 70, "magnetic_order": "none"}, "run_times": {"this_property": ["Our DFT code, r²SCAN single point with Bader charges (11 atoms, 324 k-points): 39 s on 16 vCPUs (Intel Xeon)."]}}